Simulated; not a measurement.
{"formula": "Mn3O4", "space_group": "I4_1/amd", "property": "relaxed structure and ground state", "method": {"name": "revPBE", "program": "dft", "in_general": "The crystal is relaxed with density functional theory in a plane-wave PAW code, using revPBE, a GGA functional, with spin. DFT starts from a learned potential's guess (PET-MAD or PET-OMat) where that lies near the starting structure, and from the starting structure too where the guess goes far. A few collinear magnetic orders are tried wherever a moment survives, and the relaxation keeps the starting symmetry unless such an order lowers it. All this is at 0 K, for perfectly ordered crystals, without zero-point energy, spin–orbit coupling, a Hubbard U or long-range dispersion forces."}, "structure": {"origin_choice": 2, "cell": {"a": 5.787, "c": 9.773}, "sites": [["Mn", "4a", 0, 0.75, 0.125], ["Mn", "8d", 0, 0, 0.5], ["O", "16h", 0, 0.0267, 0.2539]], "relaxed_in": "revPBE", "starting_structure": "a measured one from the Crystallography Open Database", "before_relaxation": {"space_group": "I4_1/amd", "origin_choice": 2, "cell": {"a": 5.769, "c": 9.46}, "sites": [["Mn", "4a", 0, 0.75, 0.125], ["Mn", "8d", 0, 0, 0.5], ["O", "16h", 0, 0.0277, 0.2592]]}}, "values": {"volume_Å3_per_atom": 11.69, "density_g_per_cm3": 4.64, "formation_energy_eV_per_atom": -1.54, "band_gap_eV": 0.99, "least_direct_gap_eV": 1.01, "magnetic_order": "antiferromagnetic", "net_spin_moment_μB_per_formula_unit": 0.0, "largest_atomic_spin_moment_μB": 3.82}, "measured": ["Measured at 295 K: a = 5.769 Å and c = 9.460 Å (Baron et al., American Mineralogist 83, 786, 1998; COD 9001963). The relaxed volume is 4.0% larger. In the measured cell, the relaxed fractional coordinates put every atom within 0.05 Å of its measured place."], "notes_on_the_results": {"notes": ["Relaxed Mn₃O₄: space group I4_1/amd, 14 atoms in the primitive cell, 11.69 Å³ per atom, 4.64 g/cm³", "Neighbours: Mn1 has 4 O at 2.04 Å [MnO₄ tetrahedron, angles 104 to 112°]. Mn2 has 6 O (4 at 1.94 and 2 at 2.41 Å) [MnO₆ octahedron, uneven bonds, angles 84 to 96°]. O has 4 Mn (2 at 1.94, 1 at 2.04 and 1 at 2.41 Å). The shortest Mn–Mn distance is 2.89 Å.", "Formation energy: −1.540 eV per atom, from α-Mn (space group I-43m, taken as ferrimagnetic, unlike the real metal) and O₂ molecules.", "Magnetism: antiferromagnetic, with no net moment. Spins are opposed in all of the Mn2–Mn2 pairs at 2.89 Å and in half at 3.19 Å. The spins form (110) layers 1.0 Å apart, two up and two down. The moments within atomic spheres, whose radii are about 0.4 of each atom's shortest bond and so grow with it, are Mn1 ±3.82, Mn2 ±3.12, O ±0.04 μB.", "This is the lowest state found from 14 collinear starts. On the structure relaxed from parallel spins, rougher runs with fewer k-points give the states these energies in meV per Mn, by the share of pairs that are opposed: this order (all of Mn2–Mn2 at 2.92 Å, half of Mn1–Mn2 at 3.49 Å and all of Mn1–Mn1 at 3.82 Å), −113; 3/4 of Mn2–Mn2 at 2.92 Å, 5/8 of Mn1–Mn2 at 3.49 Å and 1/4 of Mn1–Mn1 at 3.82 Å, −112; all of Mn2–Mn2 at 2.92 Å, half of Mn1–Mn2 at 3.49 Å and half of Mn1–Mn1 at 3.82 Å, −109; parallel, 0. With each relaxed and with the full k-points, this state lies 123 meV per Mn below parallel spins. The list leaves out further states, from −108 up.", "This order strains the crystal by up to 0.5% and shifts atoms by up to 0.04 Å, which is averaged out in the structure above. Before that averaging, Mn2 has 6 O (4 at 1.92 to 1.96 and 2 at 2.40 to 2.42 Å).", "Band gap (revPBE): 0.99 eV, indirect, from a point near k = (0.31, 0.31, 0) to a point near k = (0.5, 0.5, 0.29). The least direct gap is 1.01 eV, at a point near k = (0.5, 0.5, 0.29). Here k is in the reciprocal axes of the conventional cell."]}, "run_times": {"this_calculation": ["revPBE single point, 19 runs (spin-polarised): from 10 s (14 atoms, 75 k-points) to 91 s (28 atoms, 36 k-points, light settings) on 4 vCPUs (Intel Xeon), summing to 10 min.", "revPBE single point, 3 runs (spin-polarised): from 40 s (28 atoms, 64 k-points, light settings) to 2.4 min (28 atoms, 128 k-points) on 16 vCPUs (Intel Xeon), summing to 3.9 min.", "revPBE relaxation, 5 runs (spin-polarised): from 33 s (14 atoms, 245 k-points, 9 steps) to 3.5 min (28 atoms, 64 k-points, 8 steps) on 16 vCPUs (Intel Xeon), summing to 9.1 min.", "revPBE single point with band energies, 3 runs (14 atoms, 256 k-points, spin-polarised): from 34 s (bands at 30 k-points) to 69 s (bands at 60 k-points) on 16 vCPUs (Intel Xeon), summing to 2.4 min.", "Together these used 4.8 vCPU-hours."]}}